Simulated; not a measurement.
{"formula": "Tl2TeBr6", "space_group": "P4/mnc", "property": "electric field gradients and quadrupole couplings", "method": {"name": "r²SCAN+rVV10", "program": "dft", "known_error": "In our tests on 74 crystals, 83 quadrupole couplings of various elements lay typically 10% from the measured ones, and within 25% four times in five, though small ones can be far off."}, "notes": ["The gradients are for atoms at rest. Vzz is the tensor's principal value of largest size. A coupling is the size of eQVzz/h, for the isotope's tabulated quadrupole moment Q (Stone, IAEA, INDC(NDS)-0833, 2021). A site's number counts its element's sites in the structure's order.", "Spin–orbit coupling is left out, which can move the gradients at and beside Tl and Te. In our tests it moved some heavy elements' by next to nothing, and Bi's in Bi₂Se₃ by over half.", "We haven't compared a gradient at Tl with measurement, so the known error doesn't cover it.", "The remaining notes are on the crystal's structure and ground state.", "Without spin–orbit coupling, the gap in r²SCAN+rVV10 of a halide of Tl or Pb is typically about 10% too narrow.", "With spin–orbit coupling a gap in r²SCAN+rVV10 is usually too narrow, so it needn't be nearer the real one than the gap without."], "values": {"sites": {"Tl": {"Vzz_1e21_V_per_m2": 7.75, "asymmetry": 0.45}, "Te": {"Vzz_1e21_V_per_m2": 2.02, "asymmetry": 0.0}, "Br1": {"Vzz_1e21_V_per_m2": 32.9, "asymmetry": 0.0, "Vzz_axis": "along c (towards a neighbouring Te)", "isotope": "79Br", "quadrupole_coupling_size_MHz": 245, "highest_NQR_line_MHz": 123}, "Br2": {"Vzz_1e21_V_per_m2": 34.4, "asymmetry": 0.14, "Vzz_axis": "at right angles to c (towards a neighbouring Te)", "isotope": "79Br", "quadrupole_coupling_size_MHz": 257, "highest_NQR_line_MHz": 129}}}, "structure": {"cell": {"a": 7.28, "c": 10.987}, "sites": [["Tl", "4d", 0, 0.5, 0.25], ["Te", "2a", 0, 0, 0], ["Br", "4e", 0, 0, 0.2476], ["Br", "8h", 0.2052, 0.3097, 0]], "relaxed_in": "r²SCAN+rVV10", "starting_structure": "a measured one from the Crystallography Open Database"}, "ground_state": {"method": "r²SCAN+rVV10", "program": "dft", "energy_above_hull_meV_per_atom": 0, "magnetic_order": "none"}, "notes_on_the_results": {"notes": ["By Löwdin's projections, Br1's p orbital along the axis of Vzz holds 1.57 electrons, and the two across it 1.87 each on average; Br2's p orbital along the axis of Vzz holds 1.56 electrons, and the two across it 1.88 each on average. These counts move charge from anions to cations, so they compare only between sites with like neighbours, and to about 0.03 electron. In our tests such counts followed large changes of a gradient, but not always those of about 10%."]}, "run_times": {"this_property": ["r²SCAN+rVV10 single point with electric field gradients (18 atoms, 64 k-points): 26 s on 4 vCPUs (AMD EPYC).", "r²SCAN+rVV10 single point (18 atoms, 64 k-points): 40 s on 4 vCPUs (AMD EPYC).", "Together these used 4.4 vCPU-minutes."]}}